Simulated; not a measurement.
{"formula": "MgCd2S3", "space_group": "Imm2", "property": "point defect", "of": {"defect": "Al on Mg's site"}, "method": {"name": "r²SCAN supercell at one k-point, searched from several starting structures in PBEsol, corrected for its size, and set against HSE06's band edges", "program": "VASP 6.6.1, with our DFT code for the band edges and the permittivity, and pydefect 0.10.1 for the correction", "known_error": "Twenty donors' levels were 0.15 eV from measured ones on average, but the seven deeper than 0.1 eV were 0.4 off and the worst 1.4; formation energies were 0.5 eV off for Schottky and Frenkel pairs, nearly all in halides, and a like calculation of neutral oxygen vacancies was 0.8 eV off."}, "notes": ["Charges from +1 to −1 were calculated, in a supercell of 48 atoms whose images lie 10.1 Å apart. There, at one mean-value k-point, away from Γ, VASP relaxed ten defect structures with PBEsol, and then, with r²SCAN, the best at each charge that the defect held. A relaxation stops, often at its first step in the second functional, once it is predicted to gain under 4 meV more in the first or 8 meV in the second, and that gain is counted. One that runs out of steps may have up to 50 meV left. The size correction (after Kumagai and Oba) uses a static permittivity of 7.9 to 8.0 by axis.", "The remaining notes are on the crystal's structure and ground state.", "The gap in r²SCAN is typically 20 to 30% too narrow, by our tests."], "caution": "Some of these results are doubtful; see the notes after them.", "values": {"host_band_gap_eV": 2.78, "stable_charges": [1, 0], "transition_levels": [{"charges": "+1/0", "above_valence_band_eV": 2.73, "below_conduction_band_eV": 0.05, "kind": "shallow donor"}], "formation_energy_with_fermi_level_at_valence_band_top_eV": {"+1": -2.1, "0": 0.63}, "formation_energy_with_fermi_level_in_mid_gap_eV": -0.71, "growth_for_these_energies": {"favours_the_defect": "most", "chemical_potentials_from_elements_at_0_K_eV": {"Al": -0.82, "Mg": -1.74}, "in_equilibrium_with": ["the phases into which the crystal would decompose, in its place", "elemental Cd", "solid CdS from the Materials Project", "solid MgS from the Materials Project", "solid CdAl₂S₄ from the Materials Project"]}}, "structure": {"cell": {"a": 4.107, "b": 12.308, "c": 5.796}, "sites": [["Mg", "2a", 0, 0, 0], ["Cd", "4d", 0, 0.3347, 0.0031], ["S", "2b", 0, 0.5, 0.2676], ["S", "4d", 0, 0.162, 0.2444]], "relaxed_in": "r²SCAN", "starting_structure": "a calculated one from the Alexandria database"}, "ground_state": {"method": "r²SCAN", "program": "our DFT code", "energy_above_hull_meV_per_atom": 12, "magnetic_order": "none"}, "notes_on_the_results": {"notes": ["Aligned by the mean electrostatic potential, HSE06's valence-band top lies 0.40 eV below r²SCAN's, and its conduction-band bottom 0.14 eV above r²SCAN's, whose gap is 2.24 eV with the supercell's settings. Unless it is said below, a deep level stays put while those edges move, so its depth changes by that edge's shift.", "The level (+1/0) is shallow: no deeper state of its electron was found by a search that began in PBEsol, and a hydrogen-like model with a calculated band mass of 0.22 free-electron masses binds it by roughly 0.047 eV.", "At a charge of +1, it has 4 S at 2.29 Å, where Mg had 4 S at 2.45 Å.", "These energies put the crystal 12 meV per atom above its competing phases of other formulas, which is within the functional's error, so it is taken as level with them, which narrows the chemical potentials' range or fixes them.", "At a charge of −1 the extra electrons spread widely from each of the search's usual starting structures that settled in PBEsol, whose conduction band lies too low. So three distorted starting structures were relaxed again at a k-point where that band lies 0.78 eV higher. The lowest structure that kept those electrons localised was relaxed in r²SCAN at the usual k-point, and kept them there too.", "With the Fermi level at the valence-band top, the formation energy is 4.95 eV at a charge of −1. By these runs that charge is never stable, and in a larger cell the defect may not keep it.", "With the Fermi level less than 2.10 eV above the valence-band top its energy is below zero, so it would form until it had pushed the Fermi level back.", "Only the nearest neighbours are listed, so longer bonds may be left out. HSE06 often makes so wide a gap too narrow, by a few tenths of an eV or, in the widest, by over 2 eV, so levels may lie further from one edge or both than is given, and one just inside the true gap may be missed. The edges' error also passes into the formation energies of charged states, and of those with a shallow or localised carrier.", "Another form of this crystal is 5 meV per atom lower, so this one may be unstable to a distortion that this supercell can't hold."]}, "run_times": {"this_property": ["Our DFT code, r²SCAN single point (6 atoms, 64 k-points): 7 s on 4 vCPUs (AMD EPYC).", "Our DFT code, HSE06 single point (6 atoms, 72 k-points): 27 s on 16 vCPUs (AMD EPYC).", "Our DFT code, r²SCAN single point with band energies (6 atoms, 135 k-points, bands at 4 k-points): 7 s on 4 vCPUs (AMD EPYC).", "Our DFT code, r²SCAN DFPT Γ-point phonons, permittivity and Born charges with their ground state (6 atoms, 120 k-points, further k-points of its own for the field's response): 30 s on 16 vCPUs (AMD EPYC).", "pydefect, finite-size charge corrections, 10 runs: 2 s each on 4 vCPUs (AMD EPYC), summing to 20 s.", "Its runs, timed or not, include those on the perfect crystal, and any on an element, but not those behind its hull of competing phases."]}}